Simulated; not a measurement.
{"material": "Pd(111) on Si₃N₄(0001) (β-silicon nitride structure)", "family": "metal films on covalent crystals", "design": {"metal": "Pd(111)", "substrate": "Si3N4(0001)"}, "interface": "Pd(111) on Si₃N₄(0001) (β-silicon nitride structure)", "metal_structure": "fcc", "model": "A clean film on a clean face, at 0 K. It is strained to a common cell with at least six of its atoms to a layer, and never to a smaller one or a multiple of that, even where the two lattices match, so it usually meets the face at many different sites. The work of adhesion is the work to part them, or twice the metal's surface energy if that is less. The contact angle follows from it by the Young–Dupré equation.", "method": "r²SCAN+rVV10 with PAW at 450 eV, in the DFT code. The learned potential PET-MAD searched for the face's reconstruction and the film's placing, and DFT relaxed the lowest that it found, with the ceramic's lower half held and the film's outer layers rigid. There is no dipole correction. Each material's crystal and surface energy, and an insulator's band edges, were calculated once beforehand, and aren't among this design's timed runs.", "check_against_measurements": {"summary": "This method failed its check. The work of adhesion was compared with published wetting, mostly read at second hand. Nearly all is of liquid drops, whose works were divided by 0.78, the median ratio of the liquids' measured tensions to the calculated surface energies. On 27 pairs, changes were 0.65 J/m² off, where 0.45 was allowed and predicting none gives 0.61, and the values were 0.7 J/m² too high on average, perhaps because the measured faces were oxidised. Changes of metal on one crystal were 0.44 off, against 0.70, and changes of crystal 0.92, against 0.36. The angle was not scored, and the height and the barrier are unchecked. Only six of the listed crystals were compared, and no film of Sb, Bi or a compound.", "properties": {}}, "known_limit": "The work to part is the strained film's, while the metal's surface energy is the unstrained one. The contact angle, the cap on the work of adhesion and any interface energy therefore mix the two, and may be biased where the strain changes the film's area by over 5%, as it does in this cell. The size of that bias wasn't calculated.", "work_of_adhesion_J_per_m2": 2.41, "work_to_part_J_per_m2": 2.41, "work_to_part_before_sides_relax_J_per_m2": 3.4, "work_to_part_by_PET_MAD_J_per_m2": 1.95, "given_back_as_sides_relax_J_per_m2": {"film": 0.15, "ceramic": 0.84}, "contact_angle_degrees": 74, "metal_surface_energy_J_per_m2": 1.89, "ceramic_surface_energy_mean_of_both_faces_J_per_m2": 3.14, "first_layer_above_highest_ceramic_atom_angstrom": 1.62, "first_layer_to_nearest_ceramic_atom": {"Pd–Si": {"least_angstrom": 2.22, "mean_angstrom": 2.6, "film_atoms": 7, "film_atoms_near_the_least": 4, "near_means_within_angstrom": 0.35}, "Pd–N": {"least_angstrom": 2.04, "mean_angstrom": 2.32, "film_atoms": 7, "film_atoms_near_the_least": 5, "near_means_within_angstrom": 0.35}}, "in_the_top_angstrom_of_a_cell_of_the_bare_face": "4 N and 3 Si", "area_angstrom2": 50.0, "film_principal_strains": [0.0432, 0.0432], "angle_as_laid_between_film_shortest_in_plane_bond_and_face_shortest_repeat_degrees": 19.1, "k_mesh": [4, 4, 1], "electron_barrier_with_HSE06_edges_eV": 4.22, "ceramic_HSE06_gap_on_its_mesh_eV": 5.77, "barrier_range_over_the_middle_atoms_eV": 0.65, "barrier_definition": "The bulk's HSE06 conduction edge, lined up on the electrostatic potential at the slab's middle atoms, less the slab's r²SCAN+rVV10 Fermi level. The range is the span of those atoms' line-ups. That span is between single sites of a thin, relaxed slab, and isn't the mean's error. In 173 test designs the innermost atoms alone moved the mean by at most about 0.25 eV.", "bulk_HSE06_and_r2SCAN_edges_seconds_on_16_CPUs": 40, "structure_relaxed_by_PET_MAD": {"cell_angstrom": [[7.595, 0.0, 0.0], [-3.798, 6.578, 0.0], [0.0, 0.0, 27.305]], "elements": ["Si", "Si", "Si", "N", "N", "N", "N", "Si", "Si", "Si", "N", "N", "N", "N", "Si", "Si", "Si", "N", "N", "N", "N", "Si", "Si", "Si", "N", "N", "N", "N", "Si", "Si", "Si", "N", "N", "N", "N", "Si", "Si", "Si", "N", "N", "N", "N", "Pd", "Pd", "Pd", "Pd", "Pd", "Pd", "Pd", "Pd", "Pd", "Pd", "Pd", "Pd", "Pd", "Pd", "Pd", "Pd", "Pd", "Pd", "Pd", "Pd", "Pd", "Pd", "Pd", "Pd", "Pd", "Pd", "Pd", "Pd"], "positions_angstrom": [[-2.221, 4.94, 6.086], [-0.219, 2.885, 6.134], [3.218, 6.413, 6.392], [1.299, 0.071, 6.286], [6.45, 1.471, 6.015], [3.501, 4.756, 5.941], [-0.791, 4.268, 5.5], [5.332, 1.457, 7.413], [3.554, 3.791, 7.425], [2.172, 1.129, 7.339], [1.731, 6.329, 7.454], [-2.39, 4.229, 7.655], [1.021, 2.484, 7.339], [3.681, 2.038, 7.194], [-1.591, 5.059, 8.875], [0.212, 2.671, 8.875], [1.379, 5.426, 8.875], [2.391, 0.204, 8.875], [6.223, 1.969, 8.875], [2.779, 4.405, 8.875], [0.0, 4.385, 8.875], [5.383, 1.499, 10.305], [3.618, 3.928, 10.326], [2.44, 1.184, 10.334], [1.406, 6.349, 10.342], [-2.395, 4.628, 10.354], [1.009, 2.162, 10.324], [3.813, 2.213, 10.274], [-1.49, 5.1, 11.723], [0.195, 2.622, 11.818], [1.409, 5.416, 11.832], [2.502, 0.236, 11.744], [6.167, 2.054, 11.724], [2.801, 4.375, 11.8], [0.04, 4.346, 11.902], [5.418, 1.523, 13.173], [3.696, 4.166, 13.268], [1.682, 0.446, 13.277], [1.43, 6.453, 13.163], [-2.513, 5.214, 13.14], [0.782, 1.883, 13.243], [4.07, 2.507, 13.547], [3.648, 7.218, 15.185], [1.005, 6.13, 15.148], [5.933, 5.328, 15.152], [1.686, 9.155, 15.265], [6.608, 8.104, 15.078], [-0.713, 11.057, 15.385], [4.372, 9.907, 15.06], [5.407, 6.949, 17.334], [2.653, 6.07, 17.447], [7.553, 5.011, 17.298], [3.202, 8.848, 17.4], [0.494, 7.842, 17.4], [1.03, 10.719, 17.444], [5.896, 9.69, 17.43], [6.994, 6.634, 19.558], [4.282, 5.695, 19.558], [1.57, 4.755, 19.558], [4.824, 8.514, 19.558], [2.112, 7.574, 19.558], [2.654, 10.393, 19.558], [-0.058, 9.453, 19.558], [3.74, 7.261, 21.805], [1.027, 6.321, 21.805], [5.91, 5.381, 21.805], [1.57, 9.14, 21.805], [6.452, 8.2, 21.805], [-0.6, 11.019, 21.805], [4.282, 10.08, 21.805]]}, "structure_relaxed_by_DFT": {"cell_angstrom": [[7.595, 0.0, 0.0], [-3.798, 6.578, 0.0], [0.0, 0.0, 27.305]], "elements": ["Si", "Si", "Si", "N", "N", "N", "N", "Si", "Si", "Si", "N", "N", "N", "N", "Si", "Si", "Si", "N", "N", "N", "N", "Si", "Si", "Si", "N", "N", "N", "N", "Si", "Si", "Si", "N", "N", "N", "N", "Si", "Si", "Si", "N", "N", "N", "N", "Pd", "Pd", "Pd", "Pd", "Pd", "Pd", "Pd", "Pd", "Pd", "Pd", "Pd", "Pd", "Pd", "Pd", "Pd", "Pd", "Pd", "Pd", "Pd", "Pd", "Pd", "Pd", "Pd", "Pd", "Pd", "Pd", "Pd", "Pd"], "positions_angstrom": [[-2.221, 4.94, 6.086], [-0.219, 2.885, 6.134], [3.218, 6.413, 6.392], [1.299, 0.071, 6.286], [6.45, 1.471, 6.015], [3.501, 4.756, 5.941], [-0.791, 4.268, 5.5], [5.332, 1.457, 7.413], [3.554, 3.791, 7.425], [2.172, 1.129, 7.339], [1.731, 6.329, 7.454], [-2.39, 4.229, 7.655], [1.021, 2.484, 7.339], [3.681, 2.038, 7.194], [-1.591, 5.059, 8.875], [0.212, 2.671, 8.875], [1.379, 5.426, 8.875], [2.391, 0.204, 8.875], [6.223, 1.969, 8.875], [2.779, 4.405, 8.875], [0.0, 4.385, 8.875], [5.38, 1.5, 10.299], [3.615, 3.928, 10.321], [2.44, 1.188, 10.331], [1.398, 6.353, 10.337], [-2.399, 4.628, 10.356], [1.012, 2.167, 10.325], [3.813, 2.214, 10.273], [-1.499, 5.104, 11.726], [0.192, 2.637, 11.809], [1.402, 5.419, 11.824], [2.493, 0.239, 11.744], [6.176, 2.05, 11.71], [2.793, 4.381, 11.79], [0.034, 4.355, 11.895], [5.426, 1.529, 13.16], [3.679, 4.16, 13.264], [1.692, 0.458, 13.285], [1.428, 6.458, 13.153], [-2.522, 5.213, 13.14], [0.797, 1.913, 13.238], [4.072, 2.505, 13.53], [3.657, 7.164, 15.151], [1.013, 6.122, 15.118], [5.947, 5.291, 15.111], [1.722, 9.139, 15.232], [6.63, 8.08, 15.066], [-0.741, 11.046, 15.372], [4.396, 9.838, 14.991], [5.414, 6.937, 17.298], [2.646, 6.06, 17.413], [7.555, 4.99, 17.251], [3.209, 8.828, 17.36], [0.502, 7.845, 17.367], [1.038, 10.716, 17.398], [5.884, 9.672, 17.39], [6.993, 6.635, 19.506], [4.281, 5.695, 19.506], [1.568, 4.756, 19.506], [4.823, 8.514, 19.506], [2.111, 7.575, 19.506], [2.653, 10.394, 19.506], [-0.059, 9.454, 19.506], [3.738, 7.261, 21.753], [1.026, 6.322, 21.753], [5.908, 5.382, 21.753], [1.568, 9.141, 21.753], [6.451, 8.201, 21.753], [-0.602, 11.02, 21.753], [4.281, 10.08, 21.753]]}, "notes_on_the_results": {"warnings": ["Relaxed from where they part, the two sides would give 2.51 J/m². The work to part is less, since a side lies lower when it's relaxed as it was first made."]}, "run_times": ["search of a film's placings with PET-MAD (70 atoms): 62 s on 16 vCPUs (AMD EPYC).", "r²SCAN+rVV10 relaxation of a slab, 5 runs (28 to 70 atoms): 43 to 261 s each on 16 vCPUs (AMD EPYC, Intel Xeon).", "r²SCAN+rVV10 levels of a slab (70 atoms): 52 s on 16 vCPUs (Intel Xeon)."]}